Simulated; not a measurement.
{"formula": "La12ScSn3", "space_group": "P4/mmm", "property": "relaxed structure and formation energy", "method": {"name": "r²SCAN", "program": "dft", "known_error": "On alloys and other crystals with few anions or none in our tests, it missed measured formation enthalpies by 0.05 eV per atom and volumes by 1.5% on average. Its competing phases and elements may have used any of our builds. Put on one zero, their energies agreed within 0.13 meV per atom in nine of ten, but about one magnetic run in fifty ended in another state."}, "notes": ["A learned potential took the relaxation's first steps, and DFT finished it. No distortion of lower symmetry was looked for, except any that an order of spins or orbitals brings, so the crystal may be unstable against one.", "The values with spin–orbit coupling rest on a further run, with no atom moved and the spins started along c. All the others leave it out.", "The hull is built from a list of measured and predicted phases of these elements, in the same method. Most of those were relaxed by a learned potential and then loosely by DFT, which in a few left the potential's cell as it was.", "In our tests the cohesive energies of 22 transition metals missed by 0.4 eV per atom on average, and a compound carries its elements' errors in proportion.", "The states at the Fermi level are averaged over about 0.1 eV.", "A label such as La1 counts that element's sites, in the structure's order.", "The formation energy is relative to double hcp La, hcp Sc (ferromagnetic in r²SCAN, unlike the real metal; the moments lower that metal by about 40 meV per Sc atom) and grey Sn.", "Our list of phases has no other structure of this formula, so none was compared.", "r²SCAN puts grey tin, the reference for Sn, about 0.1 eV per atom too far below white tin, the metal (against the real difference in Mehl et al., arXiv:2010.07168). So a metal's formation energy can be about 0.1 eV too high for each Sn atom, as our fit to measured intermetallics also finds, with a wide scatter. That changes its energy above the hull only where elemental Sn is a competing phase.", "r²SCAN can give a metal moments that are too large, or that the real one lacks, and can choose the wrong order."], "structure": {"cell": {"a": 5.06, "c": 20.426}, "sites": [["La", "1a", 0, 0, 0], ["La", "1b", 0, 0, 0.5], ["La", "2g", 0, 0, 0.2522], ["La", "4i", 0, 0.5, 0.1282], ["La", "4i", 0, 0.5, 0.3767], ["Sc", "1c", 0.5, 0.5, 0], ["Sn", "1d", 0.5, 0.5, 0.5], ["Sn", "2h", 0.5, 0.5, 0.2535]], "relaxed_in": "r²SCAN", "before_relaxation": {"source": "a calculated one from the Alexandria database", "space_group": "P4/mmm", "cell": {"a": 5.05, "c": 20.297}, "sites": [["La", "1a", 0, 0, 0], ["La", "1b", 0, 0, 0.5], ["La", "2g", 0, 0, 0.2524], ["La", "4i", 0, 0.5, 0.1281], ["La", "4i", 0, 0.5, 0.3768], ["Sc", "1c", 0.5, 0.5, 0], ["Sn", "1d", 0.5, 0.5, 0.5], ["Sn", "2h", 0.5, 0.5, 0.2529]]}}, "values": {"formation_energy_eV_per_atom": -0.39, "energy_above_hull_meV_per_atom": 34, "cohesive_energy_eV_per_atom": 4.2, "band_gap_eV": 0.0, "states_at_fermi_level_per_eV_per_atom": 1.21, "unenhanced_sommerfeld_coefficient_mJ_per_K2_per_mol_of_atoms": 2.85, "density_g_per_cm3": 6.57, "volume_Å3_per_atom": 32.69, "magnetic_order": "antiferromagnetic", "kind_of_order_is_decided_in_this_method": true, "net_moment_μB_per_formula_unit": 0.0, "formation_energy_with_spin_orbit_eV_per_atom": -0.39, "band_gap_with_spin_orbit_eV": 0.0, "states_at_fermi_level_with_spin_orbit_per_eV_per_atom": 1.19, "dimensions_of_bonding": 3, "is_polar": false, "nearest_neighbours_Å": {"La–La": 3.57, "La–Sn": 3.57, "La–Sc": 3.58}, "neighbours": {"La1": "4 Sc at 3.58 Å and 8 La at 3.64 Å [cuboctahedron]", "La2, La3 and La5": "8 La at 3.57 to 3.59 Å and 4 Sn at 3.57 to 3.58 Å", "La4": "8 La (6 at 3.58 and 2 at 3.64 Å), 2 Sn at 3.60 Å and 2 Sc at 3.64 Å [cuboctahedron]", "Sc": "12 La (4 at 3.58 and 8 at 3.64 Å) [cuboctahedron]", "Sn1 and Sn2": "12 La at 3.57 to 3.60 Å [cuboctahedron]"}, "energy_above_that_mixture_meV_per_atom": 34}, "run_times": {"relaxation_and_ground_state": ["The learned potential PET-MAD, first guess at the structure, which DFT may not use (16 atoms): 19 s on 4 vCPUs (AMD EPYC).", "r²SCAN single point, 6 runs (16 atoms): from 24 s (64 k-points, light settings) to 2.3 min (64 k-points, spin-polarised, light settings) on 4 vCPUs (AMD EPYC), summing to 8.4 min.", "r²SCAN single point, 17 runs (spin-polarised): from 27 s (16 atoms, 100 k-points, light settings) to 7.1 min (32 atoms, 200 k-points) on 16 vCPUs (AMD EPYC), summing to 41 min.", "r²SCAN relaxation (16 atoms, 72 k-points, spin-polarised, 6 steps): 57 s on 16 vCPUs (AMD EPYC).", "r²SCAN single point with band energies (32 atoms, 200 k-points, bands at 46 k-points, spin-polarised): 8.4 min on 16 vCPUs (AMD EPYC).", "r²SCAN single point with density of states (32 atoms, 32 k-points, 256-point k-mesh for the density of states, spin-polarised): 2.4 min on 16 vCPUs (AMD EPYC).", "r²SCAN+SOC single point with density of states (32 atoms, 32 k-points, 256-point k-mesh for the density of states): 14 min on 16 vCPUs (AMD EPYC).", "Together these used 18 vCPU-hours."]}}